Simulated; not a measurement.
{"material": "amorphous SiO₂/largely crystalline HfO₂ with an oxide layer of 75% Ti and 25% Yb", "family": "dipole layers between amorphous silica and largely crystalline hafnia", "design": {"dopant": "Ti", "codopant": "Yb", "share": 25}, "added_cations_1e14_per_cm2": {"Ti": 5.44, "Yb": 1.81}, "method": "Learned potentials made this structure. NEP89 quenched the two films, and PET-MAD relaxed them, and then, with every mass set to 25 u, melted the middle of the stack at 5000 K, held it at 3200 K for 4.5 ps, cooled it to 1400 K in 9 ps and then to 100 K, and relaxed it. r²SCAN in VASP at 420 eV (PAW, Γ point, dipole correction) then relaxed it for up to 12 steps, towards 0.12 eV/Å. Atoms tagged 0 stayed where the potentials put them, and those tagged 2 moved as one body. A threshold shift is the vacuum step of a blank, which is the same stack with a layer of HfO₂, less this stack's. The learned potential is poor for open 4f shells, so it melted Lu in place of Yb, and only the DFT relaxation tells the two apart. There Yb is trivalent, with its 4f electrons held in the core, so their levels are left out of the gap. Our DFT code has no PAW file of Eu, Gd or Yb with 4f in the core, so VASP calculated these cells. The undoped ones are our DFT code's.", "check_against_measurements": "This method missed its check: for six elements, differences between mean shifts were 0.32 V off, where 0.25 was allowed and predicting no change gives 0.44. That supports a large change's direction, and not its size. The other quantities are unchecked. Measured with Ti alone, in other stacks: about +0.25 V for 1 nm of its oxide (Maeng et al., Applied Physics Letters 96, 082905, 2010). No measured shift was compared for Yb.", "limits": "There is no silicon channel, gate metal or fixed charge, and the layer was put at the interface by hand. The potentials have no explicit long-range electrostatics. PET-MAD's energies favour large dipoles more than r²SCAN's do, so it probably exaggerates differences between layers. The slab's free faces can set its gap. The melt's height is fixed by an assumed volume for each oxide, which the added thickness mostly repeats.", "note": "This is one small glass. Its step scatters from glass to glass by 0.6 to 1.2 V, depending on the layer, so only the mean of many is a prediction. A state's shares are of its weight inside VASP's PAW spheres, and another division would give other shares.", "zero_of_the_shifts": "The blank only adds HfO₂ to HfO₂, which should shift nothing, yet its vacuum step lies 0.26 ± 0.05 V from that of the stack with no layer, for an unknown cause. So the zero of these shifts is unsure by about that much, and those from the blank were mostly more negative than the measured ones. This layer's mean shift is negative from the blank and positive from the stack with no layer, so the calculation doesn't show which way it moves a threshold.", "threshold_shift_of_all_cells_V": {"mean": -0.087, "standard_error": 0.07, "cells": 126, "mean_from_the_stack_with_no_layer": 0.182}, "r2SCAN": {"vacuum_step_hafnia_less_silica_eV": -0.985, "slab_gap_eV": 2.89, "highest_filled_state_shares": {"O": 0.95, "Si": 0.0, "Hf": 0.05, "Yb": 0.0, "Ti": 0.0}, "lowest_empty_state_shares": {"O": 0.05, "Si": 0.0, "Hf": 0.01, "Yb": 0.01, "Ti": 0.93}, "threshold_shift_V": -0.705, "largest_force_left_eV_per_angstrom": 0.073, "dopants": {"Ti": {"effective_coordination_number": 4.82, "oxygen_bond_angstrom": 1.906, "share_of_its_oxygens_on_Si": 0.33, "share_of_its_oxygens_on_Hf": 0.48}, "Yb": {"effective_coordination_number": 4.51, "oxygen_bond_angstrom": 2.155, "share_of_its_oxygens_on_Si": 0.11, "share_of_its_oxygens_on_Hf": 0.67}}, "Si_O_Si_bridges": 43, "oxygens_on_one_Si": 10, "O_O_bonds": 0}, "structure_from_the_learned_potentials": {"cell_angstrom": [10.5, 10.5, 29.0], "elements": "O O O O O O O O O Si O O Si Si O Si Si Si O O O O O O O Si O O O O O Si O O O O O O O O O O Si Si Si O Si O O O Si O O O Si Si O O Si Si Si O Si O Si Si O O Si O Si Si O Hf O O O O O O O Hf Hf O O O Hf Hf O Hf O O O Hf Hf O Hf O O O Hf O O O O O O Hf O O O O Hf O O Hf O Hf Hf O O O O Hf O Hf O O O O O Hf O Hf Hf O Hf Hf O Hf O Hf O O Yb O Ti Yb Ti O O Ti O O O Ti O O O O Ti O O O O O Ti", "tags": "10010001001010111010110111011000110111100011001000000010111011111011000022212112122111212112221111111212121121222111112212211211122222122122212211111111111111111111111", "positions_angstrom": [[2.625, 2.796, 10.129], [7.977, 2.748, 6.915], [0.426, 9.484, 7.497], [0.532, 1.472, 12.858], [2.584, 2.646, 5.787], [4.185, 0.449, 6.248], [9.515, 9.741, 5.31], [1.547, 5.292, 9.876], [2.039, 4.202, 7.814], [7.746, 1.691, 8.11], [9.141, 0.603, 11.282], [6.371, 1.012, 7.653], [2.596, 1.246, 9.554], [0.568, 9.525, 5.871], [7.152, 3.81, 14.033], [5.278, 5.036, 9.785], [1.424, 6.182, 12.28], [9.56, 9.828, 8.285], [6.392, 1.849, 12.134], [1.297, 8.131, 5.373], [8.45, 6.286, 10.147], [4.065, 0.525, 9.823], [8.597, 4.931, 5.673], [8.372, 8.436, 11.836], [7.423, 2.191, 9.612], [1.478, 3.83, 10.68], [0.085, 3.268, 6.285], [3.301, 9.966, 14.905], [5.268, 6.162, 10.995], [8.351, 9.051, 7.529], [9.152, 0.88, 8.115], [5.559, 10.349, 6.906], [3.463, 2.078, 16.158], [0.092, 6.82, 11.549], [2.138, 6.81, 7.549], [1.303, 0.601, 10.384], [9.432, 9.221, 9.746], [7.77, 3.92, 11.467], [1.674, 4.546, 12.135], [9.245, 4.48, 8.257], [2.243, 1.184, 7.94], [7.773, 6.522, 7.624], [8.97, 6.924, 11.547], [4.381, 7.384, 11.681], [9.147, 3.828, 6.749], [1.614, 5.299, 5.49], [8.19, 4.416, 12.936], [8.038, 7.598, 5.288], [1.598, 0.23, 5.538], [6.657, 4.666, 8.884], [1.607, 3.85, 6.295], [4.051, 5.562, 8.807], [10.165, 6.702, 6.653], [6.602, 9.758, 5.766], [6.677, 2.839, 10.898], [1.216, 6.734, 6.214], [0.122, 2.903, 10.704], [4.953, 7.913, 13.115], [5.165, 9.763, 9.729], [2.69, 1.112, 6.37], [1.929, 7.186, 16.499], [2.805, 6.959, 11.898], [8.326, 9.735, 10.832], [4.477, 8.602, 10.609], [0.12, 1.347, 11.286], [8.066, 5.465, 8.805], [5.253, 3.591, 10.549], [6.761, 9.96, 10.29], [8.619, 6.443, 6.252], [5.19, 9.317, 8.138], [2.451, 5.576, 8.562], [8.099, 9.102, 5.917], [5.513, 3.86, 21.895], [4.044, 7.361, 23.282], [2.748, 2.114, 23.657], [4.162, 5.454, 19.83], [5.19, 9.11, 23.708], [6.863, 5.556, 19.943], [9.604, 4.07, 18.038], [8.043, 3.862, 21.705], [9.433, 2.069, 19.451], [6.63, 5.61, 22.186], [1.379, 2.113, 22.182], [1.571, 0.56, 18.002], [9.358, 5.653, 19.939], [1.413, 8.733, 16.497], [1.381, 9.112, 22.18], [0.326, 5.599, 18.532], [10.442, 2.11, 23.709], [2.939, 0.397, 19.562], [4.165, 9.176, 19.721], [2.749, 9.115, 23.655], [2.747, 5.616, 23.656], [4.044, 0.36, 23.285], [8.241, 3.794, 19.609], [1.634, 3.803, 17.966], [2.969, 3.726, 19.57], [4.086, 0.068, 17.567], [4.304, 3.978, 17.757], [9.654, 3.912, 13.467], [5.606, 9.097, 18.221], [2.794, 7.362, 21.698], [1.605, 9.145, 19.916], [5.188, 5.61, 23.708], [5.936, 0.104, 14.084], [7.998, 5.613, 23.662], [6.834, 9.072, 19.934], [5.176, 1.947, 17.502], [0.263, 3.863, 21.896], [7.184, 7.406, 17.913], [0.264, 7.363, 21.895], [10.442, 9.112, 23.708], [9.294, 7.362, 23.288], [9.101, 2.688, 16.075], [9.48, 0.252, 17.781], [5.63, 5.491, 18.322], [6.203, 5.362, 16.273], [0.284, 9.281, 18.316], [4.042, 3.86, 23.286], [8.044, 0.362, 21.703], [9.345, 9.242, 19.817], [8.0, 2.114, 23.663], [8.045, 7.361, 21.704], [10.396, 2.147, 17.619], [1.63, 5.5, 20.09], [6.631, 2.112, 22.188], [9.894, 7.431, 18.166], [1.766, 2.103, 20.12], [5.786, 8.624, 15.976], [2.793, 0.362, 21.699], [5.516, 0.362, 21.896], [9.296, 0.361, 23.286], [0.265, 0.362, 21.892], [1.379, 5.614, 22.182], [3.246, 7.29, 19.675], [5.19, 2.111, 23.712], [6.632, 9.112, 22.185], [8.108, 0.455, 19.5], [5.518, 7.361, 21.895], [9.294, 3.861, 23.289], [7.999, 9.114, 23.661], [8.36, 7.442, 19.605], [2.791, 3.862, 21.701], [10.441, 5.612, 23.71], [2.778, 4.276, 16.184], [8.339, 6.056, 12.814], [4.902, 9.21, 14.483], [7.271, 7.013, 15.862], [10.456, 5.15, 14.823], [0.949, 6.317, 13.837], [0.984, 3.677, 15.103], [6.83, 1.698, 13.93], [6.932, 3.633, 17.955], [3.154, 6.427, 15.812], [0.738, 5.984, 16.397], [7.533, 3.824, 16.09], [0.802, 1.211, 15.708], [8.574, 1.34, 13.984], [4.202, 2.021, 19.355], [8.719, 5.426, 15.561], [2.529, 0.484, 16.204], [2.018, 6.991, 18.153], [4.661, 7.266, 18.169], [6.309, 2.35, 15.776], [6.589, 0.463, 18.067], [7.012, 2.141, 20.141], [10.251, 2.11, 14.39]]}, "structure_after_r2SCAN": {"cell_angstrom": [10.5, 10.5, 29.0], "elements": "O O O O O O O O O Si O O Si Si O Si Si Si O O O O O O O Si O O O O O Si O O O O O O O O O O Si Si Si O Si O O O Si O O O Si Si O O Si Si Si O Si O Si Si O O Si O Si Si O Hf O O O O O O O Hf Hf O O O Hf Hf O Hf O O O Hf Hf O Hf O O O Hf O O O O O O Hf O O O O Hf O O Hf O Hf Hf O O O O Hf O Hf O O O O O Hf O Hf Hf O Hf Hf O Hf O Hf O O Yb O Ti Yb Ti O O Ti O O O Ti O O O O Ti O O O O O Ti", "tags": "10010001001010111010110111011000110111100011001000000010111011111011000022212112122111212112221111111212121121222111112212211211122222122122212211111111111111111111111", "positions_angstrom": [[2.632, 2.753, 10.136], [7.977, 2.748, 6.915], [0.426, 9.484, 7.497], [0.614, 1.353, 12.782], [2.584, 2.646, 5.787], [4.185, 0.449, 6.248], [9.515, 9.741, 5.31], [1.544, 5.262, 9.868], [2.039, 4.202, 7.814], [7.746, 1.691, 8.11], [9.14, 0.573, 11.237], [6.371, 1.012, 7.653], [2.602, 1.21, 9.547], [0.568, 9.525, 5.871], [7.234, 3.662, 14.01], [5.275, 4.992, 9.765], [1.442, 6.151, 12.255], [9.56, 9.828, 8.285], [6.401, 1.776, 12.099], [1.297, 8.131, 5.373], [8.451, 6.264, 10.154], [4.062, 0.483, 9.833], [8.597, 4.931, 5.673], [8.389, 8.394, 11.828], [7.428, 2.179, 9.604], [1.483, 3.79, 10.664], [0.085, 3.268, 6.285], [3.382, 9.722, 14.778], [5.278, 6.093, 10.982], [8.351, 9.051, 7.529], [9.152, 0.88, 8.115], [5.559, 10.349, 6.906], [3.601, 1.791, 16.063], [0.107, 6.796, 11.537], [2.138, 6.81, 7.549], [1.285, 0.554, 10.311], [9.434, 9.18, 9.73], [7.757, 3.889, 11.45], [1.698, 4.516, 12.111], [9.245, 4.48, 8.257], [2.243, 1.184, 7.94], [7.773, 6.522, 7.624], [8.985, 6.882, 11.553], [4.402, 7.312, 11.645], [9.147, 3.828, 6.749], [1.614, 5.299, 5.49], [8.248, 4.32, 12.916], [8.038, 7.598, 5.288], [1.598, 0.23, 5.538], [6.657, 4.666, 8.884], [1.607, 3.85, 6.295], [4.051, 5.562, 8.807], [10.165, 6.702, 6.653], [6.602, 9.758, 5.766], [6.67, 2.799, 10.891], [1.216, 6.734, 6.214], [0.125, 2.866, 10.681], [5.04, 7.751, 13.07], [5.17, 9.734, 9.735], [2.69, 1.112, 6.37], [2.07, 6.876, 16.411], [2.821, 6.927, 11.866], [8.329, 9.696, 10.82], [4.504, 8.552, 10.604], [0.127, 1.295, 11.238], [8.066, 5.465, 8.805], [5.249, 3.538, 10.51], [6.766, 9.921, 10.283], [8.619, 6.443, 6.252], [5.19, 9.317, 8.138], [2.451, 5.576, 8.562], [8.099, 9.102, 5.917], [5.645, 3.532, 21.752], [4.176, 7.033, 23.139], [2.88, 1.786, 23.514], [4.287, 5.134, 19.715], [5.322, 8.782, 23.564], [7.005, 5.265, 19.817], [9.762, 3.755, 17.978], [8.175, 3.534, 21.562], [9.553, 1.757, 19.351], [6.762, 5.282, 22.042], [1.511, 1.785, 22.039], [1.681, 0.264, 17.908], [9.492, 5.362, 19.819], [1.565, 8.427, 16.442], [1.512, 8.784, 22.037], [0.462, 5.294, 18.433], [10.573, 1.782, 23.566], [3.07, 0.082, 19.445], [4.303, 8.879, 19.588], [2.881, 8.787, 23.512], [2.879, 5.288, 23.513], [4.175, 0.032, 23.142], [8.388, 3.494, 19.501], [1.768, 3.47, 17.828], [3.087, 3.414, 19.446], [4.198, -0.228, 17.449], [4.439, 3.666, 17.647], [9.717, 3.775, 13.385], [5.752, 8.794, 18.118], [2.925, 7.034, 21.554], [1.752, 8.825, 19.778], [5.32, 5.282, 23.564], [6.067, -0.101, 13.992], [8.13, 5.285, 23.518], [6.975, 8.77, 19.825], [5.295, 1.628, 17.408], [0.395, 3.535, 21.752], [7.367, 7.224, 17.792], [0.396, 7.035, 21.751], [10.574, 8.784, 23.564], [9.426, 7.034, 23.144], [9.271, 2.478, 15.994], [9.601, -0.035, 17.666], [5.742, 5.151, 18.243], [6.364, 5.127, 16.227], [0.404, 9.0, 18.222], [4.174, 3.532, 23.142], [8.176, 0.034, 21.56], [9.484, 8.956, 19.703], [8.132, 1.786, 23.519], [8.177, 7.033, 21.56], [10.548, 1.854, 17.559], [1.757, 5.145, 19.967], [6.763, 1.784, 22.044], [10.07, 7.139, 18.09], [1.896, 1.788, 19.984], [5.892, 8.39, 15.908], [2.925, 0.034, 21.556], [5.647, 0.034, 21.752], [9.428, 0.032, 23.143], [0.397, 0.034, 21.748], [1.511, 5.286, 22.038], [3.411, 6.99, 19.555], [5.322, 1.783, 23.569], [6.763, 8.784, 22.042], [8.232, 0.152, 19.377], [5.649, 7.033, 21.751], [9.425, 3.533, 23.146], [8.131, 8.786, 23.517], [8.514, 7.154, 19.487], [2.923, 3.534, 21.558], [10.573, 5.284, 23.567], [2.918, 3.956, 16.067], [8.391, 5.976, 12.821], [5.019, 9.023, 14.423], [7.394, 6.803, 15.77], [10.573, 4.95, 14.738], [0.97, 6.26, 13.817], [1.135, 3.456, 14.929], [6.924, 1.525, 13.874], [7.079, 3.37, 17.87], [3.269, 6.111, 15.678], [0.864, 5.69, 16.325], [7.665, 3.606, 16.029], [0.919, 0.984, 15.634], [8.659, 1.17, 13.911], [4.315, 1.708, 19.228], [8.852, 5.202, 15.52], [2.649, 0.205, 16.128], [2.205, 6.619, 18.046], [4.846, 6.954, 18.089], [6.438, 2.112, 15.714], [6.702, 0.156, 17.953], [7.142, 1.828, 20.0], [10.367, 1.937, 14.36]]}, "run_times": ["melt and quench of 2 cells with the learned potential PET-MAD, 64 runs (167 atoms): 2,597 to 5,814 s each on 4 vCPUs (AMD EPYC, Intel Xeon).", "r²SCAN relaxation in VASP, 128 runs (167 atoms): 1,083 to 16,173 s each on 16 vCPUs (AMD EPYC, Intel Xeon).", "HSE06 single point in VASP, 4 runs (167 atoms): 1,856 to 2,210 s each on 16 vCPUs (AMD EPYC, Intel Xeon)."]}